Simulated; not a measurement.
{"formula": "HfO2", "space_group": "P4_2/nmc", "property": "point defect", "of": {"defect": "interstitial H"}, "method": {"name": "r²SCAN supercell at one k-point, searched from several starting structures in PBEsol, corrected for its size, and set against HSE06's band edges", "program": "VASP 6.6.1, with our DFT code for the band edges and the permittivity, and pydefect 0.10.1 for the correction", "known_error": "This sort of defect wasn't checked systematically, but donors' levels deeper than 0.1 eV were 0.4 eV from measured ones on average, and anion vacancies' 0.6 eV; formation energies were 0.5 eV off for Schottky and Frenkel pairs, nearly all in halides, and a like calculation of neutral oxygen vacancies was 0.8 eV off."}, "notes": ["Charges from +1 to −3 were calculated, in a supercell of 60 atoms whose images lie 9.5 Å apart. There, at one mean-value k-point, away from Γ, VASP relaxed 17 defect structures with PBEsol, and then, with r²SCAN, the best at each charge that the defect held. A relaxation stops, often at its first step in the second functional, once it is predicted to gain under 4 meV more in the first or 8 meV in the second, and that gain is counted. One that runs out of steps may have up to 50 meV left. The size correction (after Kumagai and Oba) uses a static permittivity of 17 to 174 by axis.", "Only the nearest neighbours are listed, so longer bonds may be left out.", "The remaining notes are on the crystal's structure and ground state.", "The gap in r²SCAN is typically 20 to 30% too narrow, by our tests."], "caution": "Some of these results are doubtful; see the notes after them.", "structure": {"origin_choice": 2, "cell": {"a": 3.577, "c": 5.203}, "sites": [["Hf", "2a", 0.75, 0.25, 0.75], ["O", "4d", 0.25, 0.25, 0.0539]], "relaxed_in": "r²SCAN", "starting_structure": "a calculated one from the Materials Project"}, "values": {"stable_charges": null, "transition_levels": null, "formation_energy_with_fermi_level_at_valence_band_top_eV": null, "formation_energy_with_fermi_level_in_mid_gap_eV": null}, "ground_state": {"method": "r²SCAN", "program": "our DFT code", "energy_above_hull_meV_per_atom": 48, "magnetic_order": "none"}, "notes_on_the_results": {"notes": ["The band edges are HSE06's, by our DFT code, 6.4 eV apart. Aligned by the mean electrostatic potential, HSE06's valence-band top lies 0.68 eV below r²SCAN's, and its conduction-band bottom 0.44 eV above r²SCAN's, whose gap is 5.25 eV with the supercell's settings. These values leave out spin–orbit coupling, which hardly changes the ground state's gap. Unless it is said below, a deep level stays put while those edges move, so its depth changes by that edge's shift.", "The defect's levels aren't settled, since at a charge of −2 and −3 the whole cell rearranged. Started from the same rearrangement, the perfect supercell gains nothing that matters in PBEsol, so the rearrangement is the defect's own, and reaches too far for this cell.", "The study goes on without counting those runs of the defect, so none of the numbers below is settled. That leaves no calculated state at a charge of −2 and −3, though one there may be stable. It may lie far lower, so any formation energy below may be far too high, and any charge beyond those that were calculated is a guess. As the Fermi level rises through the gap, the defect's charge goes from +1 to −1. (+1/−1) lies 3.88 eV above the valence-band top and 2.49 eV below the conduction-band bottom. It takes more than one electron at once (negative U), and there the charge 0 lies 1.54 eV higher. A missing state could only deepen the donor level.", "At a charge of +1, it has 1 O at 1.03 Å. At a charge of −1, it has 6 Hf at 2.22 to 2.64 Å and 8 O at 2.26 to 2.47 Å.", "Formation energy, not settled: 1.53 eV with the Fermi level in mid-gap (−1.65 eV at the valence-band top and −0.27 eV at the conduction-band bottom), under the conditions of growth that favour the defect most, with a chemical potential, counted from the element at 0 K, of −0.71 eV for H, in equilibrium with H₂ gas at 1000 K and 1 bar. Steam and other gaseous compounds are counted only as solids at 0 K, so in a crystal that hydrogen reduces easily the true energy is higher. Where the energy is below zero, the defect would form until it had moved the Fermi level. From H₂ gas at 1000 K and 1 bar, whatever else that would form, H⁺ costs −1.65 eV with the Fermi level at the valence-band top.", "At a charge of −2 and −3 at least one starting structure didn't settle, or rearranged the whole cell, and is left out.", "These further numbers aren't settled. States at a charge of −2 and −3 aren't counted, since the whole cell rearranged. If they are counted, then by r²SCAN's own states, at +1, 0, −1, −2 and −3, (−1/−3) lies 1.07 eV below the conduction-band bottom, and the uncounted state at a charge of −2 misses being stable by 0.16 eV.", "The remaining notes are on the crystal's structure and ground state.", "The crystal lies 48 meV per atom above another structure of this formula, a measured one (COD 1528988) in space group P2_1/c."]}, "run_times": {"this_property": ["Our DFT code, r²SCAN single point (6 atoms, 150 k-points): 5 s on 4 vCPUs (AMD EPYC).", "Our DFT code, HSE06 single point with band energies (6 atoms, 72 k-points, bands at 3 k-points): 16 s on 16 vCPUs (AMD EPYC).", "Our DFT code, r²SCAN single point with band energies (6 atoms, 256 k-points, bands at 4 k-points): 7 s on 4 vCPUs (AMD EPYC).", "Our DFT code, r²SCAN DFPT Γ-point phonons, permittivity and Born charges with their ground state (6 atoms, 150 k-points, further k-points of its own for the field's response): 28 s on 4 vCPUs (AMD EPYC).", "pydefect, finite-size charge corrections, 18 runs: 2 to 3 s each on 4 vCPUs, summing to 42 s.", "Its runs, timed or not, include those on the perfect crystal, and any on an element, but not those behind its hull of competing phases."]}}